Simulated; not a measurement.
{"formula": "Y6Si2TeSe3", "space_group": "C2/m", "property": "optical response and colour of a metal", "method": {"name": "r²SCAN+rVV10", "program": "dft", "known_error": "In our tests on 21 metals, its reflectance near 633 nm missed the measured one by 4 percentage points in the median, but by 19 to 28 in copper, TiN and AuAl₂, and in an earlier test by 38 in VN."}, "notes": ["The spectrum is that of independent particles, without local fields or spin–orbit coupling. The free electrons' damping isn't calculated, but taken as 0.1 eV. The transitions between bands are smeared by 0.1 eV, and their lifetimes, which would smooth peaks and dips, are left out.", "A reflectance is a flat surface's at normal incidence, and the colour is that of its mirror reflection in daylight. They and ε are means over polarisations. The film is free-standing and has that mean ε, and the sunlight is AM1.5G. The sphere is far smaller than the wavelength, and a value for a range is a mean over photon energy.", "The lowest plasmon is taken as the first energy at which ε₁ rises through zero with an ε₂ under 2, or under 5 if that zero is sharp. The strongest peak of energy loss can lie far higher. Over 8 eV ε₁ often grazes zero, so the plasmon can be many eV wide, and another zero could have counted. Its energy hasn't been tested against measurement."], "structure": {"cell": {"a": 18.015, "b": 4.13, "c": 8.336, "beta": 102.86}, "sites": [["Y", "4i", 0.1703, 0, 0.5765], ["Y", "4i", 0.1733, 0, 0.1057], ["Y", "4i", 0.4919, 0, 0.7301], ["Si", "4i", 0.3327, 0, 0.6646], ["Te", "2a", 0, 0, 0], ["Se", "2c", 0, 0, 0.5], ["Se", "4i", 0.3377, 0, 0.1635]], "relaxed_in": "r²SCAN+rVV10", "starting_structure": "a calculated one from the Alexandria database"}, "values": {"unscreened_plasma_energy_of_free_electrons_eV": 3.58, "least_unscreened_plasma_energy_over_polarisations_eV": 3.0, "polarisation_of_plasmon_and_onset": "in the direction in which the crystal conducts best", "lowest_plasmon_eV": 16.13, "interband_onset_eV": null, "reflectance_percent": {"450 nm": 31, "550 nm": 30, "633 nm": 34, "650 nm": 35}, "permittivity_at_633_nm": {"ε1": 4.0, "ε2": 8.6}, "interband_ε2": {"0.5 eV": 5.9, "0.75 eV": 11, "1 eV": 5.6, "1.25 eV": 6.6, "1.5 eV": 8.2, "2 eV": 8.2, "3 eV": 7.3, "5 eV": 7.6}, "colour_CIELAB": {"L*": 63, "a*": 2, "b*": 0, "C*": 2}, "sunlight_absorbed_by_an_opaque_piece_percent": 62, "daylight_through_a_10_nm_film_percent": 48, "width_of_hyperbolic_range_eV": 0.0, "absorption_of_a_small_sphere_in_water_um2_per_um3": {"400 to 700 nm": 17, "700 to 1350 nm": 11}, "mean_interband_ε2_from_800_to_2500_nm": 7.5}, "ground_state": {"method": "r²SCAN+rVV10", "program": "dft", "energy_above_hull_meV_per_atom": 35, "magnetic_order": "none"}, "notes_on_the_results": {"notes": ["The free electrons' plasma energy is 3.58 eV (4.0 along b, 3.7 along a and 3.0 perpendicular to the ab plane). The plasmon is given for light polarised in the direction in which the crystal conducts best. That polarisation's ε₁ first rises through zero at 1.10 eV, but with an ε₂ of 6.1 that is too damped to count as a plasmon. The lowest zero that is sharp, or has little loss, is the plasmon at 16.13 eV.", "Up to 8 eV, the mean ε₂ of the transitions between bands has local peaks of 11 at 0.8 eV, 9.0 at 1.8 eV and 8.1 at 5.8 eV. For light polarised in the direction in which the crystal conducts best, the ε₂ of the transitions between bands is already over 1 at 0.3 eV, the lowest energy that is looked at, so no onset is given. A clear window, in which it stays under 1 just above the plasmon, is looked for only where the plasmon lies under 5 eV.", "At 633 nm, depending on the polarisation, the reflectance runs from 33 to 35%, a contrast of 2 points.", "Between 0.5 and 5 eV, a small sphere of it in water absorbs with its most prominent peak at 0.99 eV, where its cross-section for each volume is 18 μm² per μm³ and ε is −2.6 + 3.3i for the polarisation that absorbs most. By 5 eV that cross-section has risen further, to 39. The sphere's plasmon needs ε₁ near −3.5 and a small ε₂.", "From 6.06 eV to 6.53 eV, ε₁ is negative for one polarisation and positive for another, and that is the widest of several such stretches. But to count as hyperbolic it has to be larger in size than ε₂ in both, and no such range is 0.05 eV wide. Within that stretch it comes nearest at 6.39 eV, where ε is −0.61 + 7.5i along b and 0.72 + 8.0i at 34° from c."]}, "run_times": {"this_property": ["r²SCAN+rVV10 single point with independent-particle optics (12 atoms, 240 k-points, 120-point k-mesh for the optics, 184 bands, k·p interpolation between the k-points): 74 s on 16 vCPUs (AMD EPYC)."]}}